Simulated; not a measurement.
{"material": "amorphous Ta₀.₈Nb₀.₂O₂.₅ on GaN", "family": "amorphous insulators on GaN and silicon carbide", "design": {"channel": "GaN", "host": "Ta", "guest": "Nb", "share": 0.2, "nitrogen": 0}, "what": "one periodic stack of amorphous Ta₀.₈Nb₀.₂O₂.₅ and GaN(0001), with two interfaces", "formula": "Ga120Nb6Ta24H18N120O84", "method": "Quenched from the melt with the learned potential PET-MAD, and partly relaxed in r²SCAN with the channel's inner planes held. The barriers use this stack's line-up, HSE06 edges for the channel, and dielectric-dependent PBE0 edges for the vibrating glass. The channel is two mirrored halves, whose backs are capped with hydrogen and face each other across a gap.", "check_against_measurements": {"summary": "Barriers for holes were compared with 18 photoemission values from three groups, mostly of simple oxides on GaN. A change of insulator within one group's values was 0.63 eV off, against 1.03 eV for predicting no change, but among the metal oxides alone it was hardly better than predicting no change. Barriers for electrons failed the same check (1.6 eV off, no better than no change), and oxynitrides, the interface's own dipole and the other properties are unchecked.", "properties": {"barrier for holes": {"bar": "missed, with an error in a change of 0.63 eV, where 0.5 was allowed and predicting no change gives 1.03", "least_change_taken_as_resolved": "0.65 eV"}}, "failed": {"barrier for electrons": "an error in a change of 1.63 eV, against a bar of 0.50 and 1.60 for predicting no change"}}, "known_limit": "Against 12 measured cases on GaN and SiC, ten of this method's conduction edges were within about 0.8 eV, as often high as low. MgO's was about 3 eV too low, and that of an oxide of Al and Ti 1.5 eV too high. So a change in the barrier for electrons between insulators was no better than predicting none.", "caveats": ["By our own rule, a cell is partly crystallised if its cations' strongest Bragg peak is over half a perfect crystal's. Glassy ones have 0.15 to 0.4 of it, and some lie between.", "The hybrid's gaps of these glasses can miss those of real films by about 2 eV either way. Silica's is 9.9 eV against a measured 8.9 (Afanas'ev and Stesmans, 2000), and MgO's barriers on GaN are 2.3 eV for holes and 0.1 for electrons, against a measured 1.2 and 2.8 (Supardan and colleagues, 2019)."], "against_photoemission": "This very pair wasn't compared. In the check's Ta₂O₅ on GaN, the insulator's conduction edge over the channel's valence edge is 0.78 eV above one group's measured value, and the barrier for holes is 0.44 eV above one group's measured value. This design may miss by another amount.", "quench_ps": 13.8, "partly_crystallised": false, "strongest_bragg_peak_of_the_cations": 0.344, "barriers_ev": {"electrons": 1.277, "holes": 1.107}, "r2scan_gap_at_one_k_point_ev": 2.414, "largest_force_left_ev_angstrom": 0.116, "structure_from_learned_potential": {"lattice_angstrom": [[9.567, 5.524, 0.0], [-9.567, 5.524, 0.0], [0.0, 0.0, 47.559]], "sites_fractional": [["Ga", 0.999, 0.5071, 0.5906], ["Ga", 0.1678, 0.8359, 0.5889], ["Ga", 0.9957, 0.0047, 0.5895], ["Ga", 0.1627, 0.3348, 0.5895], ["Ga", 0.3289, 0.6662, 0.5878], ["Ga", 0.3323, 0.1718, 0.591], ["Ga", 0.497, 0.5033, 0.5881], ["Ga", 0.667, 0.8363, 0.5869], ["Ga", 0.4997, 0.0008, 0.5918], ["Ga", 0.6679, 0.3395, 0.5904], ["Ga", 0.834, 0.6728, 0.5892], ["Ga", 0.8317, 0.1749, 0.5918], ["N", 0.1644, 0.668, 0.5754], ["N", 0.3356, 0.0059, 0.578], ["N", 0.165, 0.1687, 0.5765], ["N", 0.3281, 0.4992, 0.5753], ["N", 0.4974, 0.8354, 0.5755], ["N", 0.5003, 0.3362, 0.5769], ["N", 0.666, 0.6676, 0.5758], ["N", 0.8308, 0.0078, 0.5761], ["N", 0.664, 0.169, 0.5778], ["N", 0.8325, 0.5055, 0.5761], ["N", 0.0012, 0.8409, 0.5763], ["N", 0.998, 0.3386, 0.5771], ["Ga", 0.1658, 0.6661, 0.5349], ["Ga", 0.3344, 0.0012, 0.5361], ["Ga", 0.1668, 0.1669, 0.5355], ["Ga", 0.3322, 0.4996, 0.5347], ["Ga", 0.4993, 0.834, 0.535], ["Ga", 0.5003, 0.3332, 0.5356], ["Ga", 0.6669, 0.6663, 0.5348], ["Ga", 0.8336, 0.002, 0.5352], ["Ga", 0.6665, 0.1665, 0.5362], ["Ga", 0.8334, 0.5006, 0.5354], ["Ga", 0.0002, 0.8346, 0.5353], ["Ga", 0.9996, 0.3341, 0.5358], ["N", 0.0, 0.5, 0.5219], ["N", 0.1667, 0.8333, 0.5219], ["N", 0.0, 0.0, 0.5219], ["N", 0.1667, 0.3333, 0.5219], ["N", 0.3333, 0.6667, 0.5219], ["N", 0.3333, 0.1667, 0.5219], ["N", 0.5, 0.5, 0.5219], ["N", 0.6667, 0.8333, 0.5219], ["N", 0.5, 0.0, 0.5219], ["N", 0.6667, 0.3333, 0.5219], ["N", 0.8333, 0.6667, 0.5219], ["N", 0.8333, 0.1667, 0.5219], ["Ga", 0.0, 0.5, 0.4807], ["Ga", 0.1667, 0.8333, 0.4807], ["Ga", 0.0, 0.0, 0.4807], ["Ga", 0.1667, 0.3333, 0.4807], ["Ga", 0.3333, 0.6667, 0.4807], ["Ga", 0.3333, 0.1667, 0.4807], ["Ga", 0.5, 0.5, 0.4807], ["Ga", 0.6667, 0.8333, 0.4807], ["Ga", 0.5, 0.0, 0.4807], ["Ga", 0.6667, 0.3333, 0.4807], ["Ga", 0.8333, 0.6667, 0.4807], ["Ga", 0.8333, 0.1667, 0.4807], ["N", 0.1667, 0.6667, 0.4673], ["N", 0.3333, 1.0, 0.4673], ["N", 0.1667, 0.1667, 0.4673], ["N", 0.3333, 0.5, 0.4673], ["N", 0.5, 0.8333, 0.4673], ["N", 0.5, 0.3333, 0.4673], ["N", 0.6667, 0.6667, 0.4673], ["N", 0.8333, 1.0, 0.4673], ["N", 0.6667, 0.1667, 0.4673], ["N", 0.8333, 0.5, 0.4673], ["N", 0.0, 0.8333, 0.4673], ["N", 1.0, 0.3333, 0.4673], ["Ga", 0.1667, 0.6667, 0.4261], ["Ga", 0.3333, 1.0, 0.4261], ["Ga", 0.1667, 0.1667, 0.4261], ["Ga", 0.3333, 0.5, 0.4261], ["Ga", 0.5, 0.8333, 0.4261], ["Ga", 0.5, 0.3333, 0.4261], ["Ga", 0.6667, 0.6667, 0.4261], ["Ga", 0.8333, 1.0, 0.4261], ["Ga", 0.6667, 0.1667, 0.4261], ["Ga", 0.8333, 0.5, 0.4261], ["Ga", 0.0, 0.8333, 0.4261], ["Ga", 1.0, 0.3333, 0.4261], ["N", 0.0, 0.5, 0.4127], ["N", 0.1667, 0.8333, 0.4127], ["N", 0.0, 0.0, 0.4127], ["N", 0.1667, 0.3333, 0.4127], ["N", 0.3333, 0.6667, 0.4127], ["N", 0.3333, 0.1667, 0.4127], ["N", 0.5, 0.5, 0.4127], ["N", 0.6667, 0.8333, 0.4127], ["N", 0.5, 0.0, 0.4127], ["N", 0.6667, 0.3333, 0.4127], ["N", 0.8333, 0.6667, 0.4127], ["N", 0.8333, 0.1667, 0.4127], ["Ga", 0.0, 0.5, 0.3715], ["Ga", 0.1667, 0.8333, 0.3715], ["Ga", 0.0, 0.0, 0.3715], ["Ga", 0.1667, 0.3333, 0.3715], ["Ga", 0.3333, 0.6667, 0.3715], ["Ga", 0.3333, 0.1667, 0.3715], ["Ga", 0.5, 0.5, 0.3715], ["Ga", 0.6667, 0.8333, 0.3715], ["Ga", 0.5, 0.0, 0.3715], ["Ga", 0.6667, 0.3333, 0.3715], ["Ga", 0.8333, 0.6667, 0.3715], ["Ga", 0.8333, 0.1667, 0.3715], ["N", 0.1667, 0.6667, 0.3581], ["N", 0.3333, 1.0, 0.3581], ["N", 0.1667, 0.1667, 0.3581], ["N", 0.3333, 0.5, 0.3581], ["N", 0.5, 0.8333, 0.3581], ["N", 0.5, 0.3333, 0.3581], ["N", 0.6667, 0.6667, 0.3581], ["N", 0.8333, 1.0, 0.3581], ["N", 0.6667, 0.1667, 0.3581], ["N", 0.8333, 0.5, 0.3581], ["N", 0.0, 0.8333, 0.3581], ["N", 1.0, 0.3333, 0.3581], ["H", 0.3333, 1.0, 0.3366], ["H", 0.1667, 0.1667, 0.3366], ["H", 0.3333, 0.5, 0.3366], ["H", 0.5, 0.8333, 0.3366], ["H", 0.6667, 0.6667, 0.3366], ["H", 0.6667, 0.1667, 0.3366], ["H", 0.8333, 0.5, 0.3366], ["H", 0.0, 0.8333, 0.3366], ["H", 1.0, 0.3333, 0.3366], ["Ga", 0.0024, 0.5043, 0.9998], ["Ga", 0.1668, 0.8357, 0.001], ["Ga", 0.0025, 0.0034, 0.0008], ["Ga", 0.1638, 0.3311, 0.0021], ["Ga", 0.3323, 0.6695, 0.9992], ["Ga", 0.3306, 0.167, 0.0011], ["Ga", 0.4977, 0.5024, 0.0007], ["Ga", 0.6641, 0.8326, 0.0013], ["Ga", 0.4996, 0.999, 0.0027], ["Ga", 0.6639, 0.3377, 0.9969], ["Ga", 0.8333, 0.6688, 0.0015], ["Ga", 0.8322, 0.1717, 0.9964], ["N", 0.1677, 0.67, 0.0141], ["N", 0.3329, 0.0022, 0.0143], ["N", 0.1667, 0.166, 0.0154], ["N", 0.3307, 0.5027, 0.0136], ["N", 0.4979, 0.8324, 0.015], ["N", 0.4992, 0.335, 0.0131], ["N", 0.6651, 0.6659, 0.014], ["N", 0.8327, 0.0046, 0.0118], ["N", 0.6668, 0.172, 0.0119], ["N", 0.8317, 0.4993, 0.0124], ["N", 0.0002, 0.835, 0.0147], ["N", 0.9967, 0.334, 0.0128], ["Ga", 0.1673, 0.6671, 0.0546], ["Ga", 0.3329, 0.0001, 0.055], ["Ga", 0.1669, 0.1662, 0.0555], ["Ga", 0.3332, 0.501, 0.0545], ["Ga", 0.4991, 0.8324, 0.0552], ["Ga", 0.5006, 0.3335, 0.0542], ["Ga", 0.6664, 0.6664, 0.0548], ["Ga", 0.8335, 0.0015, 0.0538], ["Ga", 0.6679, 0.1686, 0.0536], ["Ga", 0.8329, 0.4993, 0.0539], ["Ga", 0.0005, 0.8337, 0.055], ["Ga", 0.9989, 0.3331, 0.0541], ["N", 0.0, 0.5, 0.0681], ["N", 0.1667, 0.8333, 0.0681], ["N", 0.0, 0.0, 0.0681], ["N", 0.1667, 0.3333, 0.0681], ["N", 0.3333, 0.6667, 0.0681], ["N", 0.3333, 0.1667, 0.0681], ["N", 0.5, 0.5, 0.0681], ["N", 0.6667, 0.8333, 0.0681], ["N", 0.5, 0.0, 0.0681], ["N", 0.6667, 0.3333, 0.0681], ["N", 0.8333, 0.6667, 0.0681], ["N", 0.8333, 0.1667, 0.0681], ["Ga", 0.0, 0.5, 0.1092], ["Ga", 0.1667, 0.8333, 0.1092], ["Ga", 0.0, 0.0, 0.1092], ["Ga", 0.1667, 0.3333, 0.1092], ["Ga", 0.3333, 0.6667, 0.1092], ["Ga", 0.3333, 0.1667, 0.1092], ["Ga", 0.5, 0.5, 0.1092], ["Ga", 0.6667, 0.8333, 0.1092], ["Ga", 0.5, 0.0, 0.1092], ["Ga", 0.6667, 0.3333, 0.1092], ["Ga", 0.8333, 0.6667, 0.1092], ["Ga", 0.8333, 0.1667, 0.1092], ["N", 0.1667, 0.6667, 0.1227], ["N", 0.3333, 1.0, 0.1227], ["N", 0.1667, 0.1667, 0.1227], ["N", 0.3333, 0.5, 0.1227], ["N", 0.5, 0.8333, 0.1227], ["N", 0.5, 0.3333, 0.1227], ["N", 0.6667, 0.6667, 0.1227], ["N", 0.8333, 1.0, 0.1227], ["N", 0.6667, 0.1667, 0.1227], ["N", 0.8333, 0.5, 0.1227], ["N", 0.0, 0.8333, 0.1227], ["N", 1.0, 0.3333, 0.1227], ["Ga", 0.1667, 0.6667, 0.1638], ["Ga", 0.3333, 1.0, 0.1638], ["Ga", 0.1667, 0.1667, 0.1638], ["Ga", 0.3333, 0.5, 0.1638], ["Ga", 0.5, 0.8333, 0.1638], ["Ga", 0.5, 0.3333, 0.1638], ["Ga", 0.6667, 0.6667, 0.1638], ["Ga", 0.8333, 1.0, 0.1638], ["Ga", 0.6667, 0.1667, 0.1638], ["Ga", 0.8333, 0.5, 0.1638], ["Ga", 0.0, 0.8333, 0.1638], ["Ga", 1.0, 0.3333, 0.1638], ["N", 0.0, 0.5, 0.1773], ["N", 0.1667, 0.8333, 0.1773], ["N", 0.0, 0.0, 0.1773], ["N", 0.1667, 0.3333, 0.1773], ["N", 0.3333, 0.6667, 0.1773], ["N", 0.3333, 0.1667, 0.1773], ["N", 0.5, 0.5, 0.1773], ["N", 0.6667, 0.8333, 0.1773], ["N", 0.5, 0.0, 0.1773], ["N", 0.6667, 0.3333, 0.1773], ["N", 0.8333, 0.6667, 0.1773], ["N", 0.8333, 0.1667, 0.1773], ["Ga", 0.0, 0.5, 0.2184], ["Ga", 0.1667, 0.8333, 0.2184], ["Ga", 0.0, 0.0, 0.2184], ["Ga", 0.1667, 0.3333, 0.2184], ["Ga", 0.3333, 0.6667, 0.2184], ["Ga", 0.3333, 0.1667, 0.2184], ["Ga", 0.5, 0.5, 0.2184], ["Ga", 0.6667, 0.8333, 0.2184], ["Ga", 0.5, 0.0, 0.2184], ["Ga", 0.6667, 0.3333, 0.2184], ["Ga", 0.8333, 0.6667, 0.2184], ["Ga", 0.8333, 0.1667, 0.2184], ["N", 0.1667, 0.6667, 0.2319], ["N", 0.3333, 1.0, 0.2319], ["N", 0.1667, 0.1667, 0.2319], ["N", 0.3333, 0.5, 0.2319], ["N", 0.5, 0.8333, 0.2319], ["N", 0.5, 0.3333, 0.2319], ["N", 0.6667, 0.6667, 0.2319], ["N", 0.8333, 1.0, 0.2319], ["N", 0.6667, 0.1667, 0.2319], ["N", 0.8333, 0.5, 0.2319], ["N", 0.0, 0.8333, 0.2319], ["N", 1.0, 0.3333, 0.2319], ["H", 0.3333, 1.0, 0.2533], ["H", 0.1667, 0.1667, 0.2533], ["H", 0.3333, 0.5, 0.2533], ["H", 0.5, 0.8333, 0.2533], ["H", 0.6667, 0.6667, 0.2533], ["H", 0.6667, 0.1667, 0.2533], ["H", 0.8333, 0.5, 0.2533], ["H", 0.0, 0.8333, 0.2533], ["H", 1.0, 0.3333, 0.2533], ["O", 0.8447, 0.0673, 0.6809], ["O", 0.5367, 0.1483, 0.9215], ["Ta", 0.3614, 0.7738, 0.7857], ["O", 0.4648, 0.4844, 0.9622], ["O", 0.9237, 0.6905, 0.7531], ["Ta", 0.7883, 0.3404, 0.8618], ["O", 0.1667, 0.2901, 0.9653], ["Ta", 0.5917, 0.026, 0.8437], ["O", 0.1349, 0.1605, 0.6739], ["O", 0.7265, 0.0103, 0.8166], ["O", 0.1745, 0.7456, 0.7837], ["O", 0.5303, 0.7558, 0.6789], ["O", 0.7038, 0.7669, 0.7248], ["O", 0.6042, 0.9313, 0.718], ["Nb", 0.2926, 0.3494, 0.7418], ["O", 0.983, 0.243, 0.9057], ["O", 0.0729, 0.8703, 0.6745], ["O", 0.6548, 0.8211, 0.6254], ["O", 0.9882, 0.3549, 0.6749], ["O", 0.1863, 0.1628, 0.7318], ["Ta", 0.45, 0.7396, 0.7166], ["O", 0.6541, 0.3657, 0.9581], ["Ta", 0.5122, 0.8273, 0.9369], ["O", 0.8616, 0.708, 0.6277], ["O", 0.0369, 0.5418, 0.9623], ["O", 0.5042, 0.5062, 0.8765], ["Nb", 0.1112, 0.7316, 0.7452], ["O", 0.1522, 0.3195, 0.6293], ["Ta", 0.4156, 0.3217, 0.8655], ["Ta", 0.1562, 0.0306, 0.7008], ["O", 0.0228, 0.997, 0.9628], ["Ta", 0.8623, 0.6987, 0.8818], ["O", 0.827, 0.1982, 0.9579], ["O", 0.0661, 0.575, 0.7245], ["O", 0.4539, 0.4947, 0.626], ["Ta", 0.8311, 0.3779, 0.6553], ["O", 0.5521, 0.8211, 0.7709], ["O", 0.1612, 0.807, 0.6266], ["O", 0.2321, 0.3141, 0.8687], ["O", 0.6879, 0.2952, 0.6851], ["O", 0.2629, 0.4259, 0.9165], ["Ta", 0.5109, 0.6787, 0.8685], ["Ta", 0.2387, 0.9575, 0.8734], ["O", 0.2917, 0.3601, 0.7801], ["O", 0.7933, 0.3474, 0.9078], ["O", 0.9799, 0.3797, 0.8606], ["Ta", 0.003, 0.7163, 0.6493], ["O", 0.3359, 0.7802, 0.7445], ["Ta", 0.3209, 0.345, 0.9422], ["Nb", 0.5027, 0.8079, 0.6431], ["O", 0.4795, 0.9761, 0.9642], ["O", 0.3665, 0.1401, 0.6961], ["Ta", 0.5383, 0.3155, 0.7014], ["O", 0.5098, 0.9732, 0.6306], ["Ta", 0.7966, 0.969, 0.7156], ["O", 0.6978, 0.3539, 0.6286], ["O", 0.1708, 0.8478, 0.9613], ["O", 0.0563, 0.8198, 0.8642], ["O", 0.9045, 0.5553, 0.6742], ["Ta", 0.4524, 0.5129, 0.8018], ["Ta", 0.7366, 0.6449, 0.7475], ["Ta", 0.158, 0.6688, 0.9359], ["O", 0.6692, 0.9861, 0.9213], ["Ta", 0.1459, 0.4127, 0.8829], ["O", 0.1368, 0.3764, 0.7287], ["O", 0.3422, 0.6705, 0.6266], ["O", 0.8578, 0.2209, 0.6313], ["O", 0.3309, 0.5999, 0.7961], ["O", 0.4506, 0.3309, 0.7354], ["O", 0.3123, 0.5822, 0.8653], ["O", 0.5387, 0.6562, 0.8275], ["O", 0.0317, 0.7161, 0.9177], ["O", 0.6892, 0.5007, 0.7227], ["Nb", 0.335, 0.3556, 0.6491], ["O", 0.4513, 0.9178, 0.8117], ["O", 0.2298, 0.0033, 0.9111], ["O", 0.8323, 0.056, 0.752], ["O", 0.4274, 0.3072, 0.9125], ["O", 0.1366, 0.5542, 0.9063], ["O", 0.4943, 0.405, 0.6752], ["O", 0.587, 0.3125, 0.8749], ["O", 0.983, 0.5261, 0.6289], ["O", 0.2689, 0.4424, 0.678], ["O", 0.3424, 0.8472, 0.9208], ["O", 0.4121, 0.5666, 0.7314], ["O", 0.5848, 0.8743, 0.862], ["O", 0.3289, 0.2066, 0.6292], ["Ta", 0.9862, 0.1678, 0.6522], ["Ta", 0.144, 0.4801, 0.6979], ["O", 0.718, 0.1416, 0.8762], ["O", 0.8401, 0.5339, 0.8613], ["O", 0.9034, 0.8522, 0.9095], ["O", 0.7341, 0.5582, 0.9101], ["O", 0.4427, 0.3753, 0.8267], ["Ta", 0.6316, 0.3704, 0.9192], ["Nb", 0.3761, 0.0313, 0.9392], ["Nb", 0.9853, 0.839, 0.942], ["O", 0.9623, 0.9591, 0.7136], ["O", 0.2849, 0.679, 0.6945], ["O", 0.4098, 0.9733, 0.8622], ["O", 0.3397, 0.1641, 0.9611], ["O", 0.3274, 0.6876, 0.9601], ["O", 0.8483, 0.7014, 0.9634], ["Ta", 0.8048, 0.18, 0.9186], ["O", 0.7328, 0.7303, 0.8665], ["O", 0.2772, 0.119, 0.8565], ["O", 0.1749, 0.8987, 0.7267], ["Ta", 0.7348, 0.9316, 0.7825], ["O", 0.5042, 0.7073, 0.9091], ["O", 0.6173, 0.8053, 0.9644], ["O", 0.685, 0.2296, 0.831], ["O", 0.9661, 0.034, 0.6272], ["O", 0.5933, 0.5478, 0.7758], ["O", 0.7969, 0.8084, 0.781]]}, "structure_after_r2scan": {"lattice_angstrom": [[9.567, 5.524, 0.0], [-9.567, 5.524, 0.0], [0.0, 0.0, 47.559]], "sites_fractional": [["Ga", 0.0009, 0.5038, 0.5904], ["Ga", 0.1684, 0.8328, 0.5888], ["Ga", 0.9973, 0.0022, 0.5893], ["Ga", 0.1648, 0.332, 0.5901], ["Ga", 0.3308, 0.6644, 0.5882], ["Ga", 0.3337, 0.1683, 0.5907], ["Ga", 0.4982, 0.5004, 0.5884], ["Ga", 0.6679, 0.834, 0.5869], ["Ga", 0.5013, 0.998, 0.5922], ["Ga", 0.6701, 0.3365, 0.5906], ["Ga", 0.8353, 0.6701, 0.5894], ["Ga", 0.8336, 0.1714, 0.592], ["N", 0.1663, 0.6654, 0.5753], ["N", 0.3369, 0.0025, 0.5779], ["N", 0.1666, 0.1666, 0.5765], ["N", 0.3297, 0.4971, 0.5757], ["N", 0.4986, 0.8331, 0.5755], ["N", 0.5024, 0.334, 0.5769], ["N", 0.6672, 0.6652, 0.576], ["N", 0.8321, 0.0053, 0.5761], ["N", 0.666, 0.1663, 0.5779], ["N", 0.8343, 0.5032, 0.5762], ["N", 0.0019, 0.8382, 0.5763], ["N", 0.9999, 0.3354, 0.5772], ["Ga", 0.1662, 0.6658, 0.5349], ["Ga", 0.3346, 0.0007, 0.5361], ["Ga", 0.1669, 0.1669, 0.5355], ["Ga", 0.3322, 0.4993, 0.535], ["Ga", 0.4993, 0.8339, 0.5351], ["Ga", 0.5007, 0.3331, 0.5357], ["Ga", 0.667, 0.666, 0.5349], ["Ga", 0.8336, 0.0019, 0.5353], ["Ga", 0.6666, 0.1661, 0.5363], ["Ga", 0.8335, 0.5003, 0.5355], ["Ga", 0.0003, 0.8342, 0.5353], ["Ga", 1.0, 0.3337, 0.5359], ["N", 0.0, 0.5, 0.5219], ["N", 0.1667, 0.8333, 0.5219], ["N", 0.0, 0.0, 0.5219], ["N", 0.1667, 0.3333, 0.5219], ["N", 0.3333, 0.6667, 0.5219], ["N", 0.3333, 0.1667, 0.5219], ["N", 0.5, 0.5, 0.5219], ["N", 0.6667, 0.8333, 0.5219], ["N", 0.5, 0.0, 0.5219], ["N", 0.6667, 0.3333, 0.5219], ["N", 0.8333, 0.6667, 0.5219], ["N", 0.8333, 0.1667, 0.5219], ["Ga", 0.0, 0.5, 0.4807], ["Ga", 0.1667, 0.8333, 0.4807], ["Ga", 0.0, 0.0, 0.4807], ["Ga", 0.1667, 0.3333, 0.4807], ["Ga", 0.3333, 0.6667, 0.4807], ["Ga", 0.3333, 0.1667, 0.4807], ["Ga", 0.5, 0.5, 0.4807], ["Ga", 0.6667, 0.8333, 0.4807], ["Ga", 0.5, 0.0, 0.4807], ["Ga", 0.6667, 0.3333, 0.4807], ["Ga", 0.8333, 0.6667, 0.4807], ["Ga", 0.8333, 0.1667, 0.4807], ["N", 0.1667, 0.6667, 0.4673], ["N", 0.3333, 1.0, 0.4673], ["N", 0.1667, 0.1667, 0.4673], ["N", 0.3333, 0.5, 0.4673], ["N", 0.5, 0.8333, 0.4673], ["N", 0.5, 0.3333, 0.4673], ["N", 0.6667, 0.6667, 0.4673], ["N", 0.8333, 1.0, 0.4673], ["N", 0.6667, 0.1667, 0.4673], ["N", 0.8333, 0.5, 0.4673], ["N", 0.0, 0.8333, 0.4673], ["N", 1.0, 0.3333, 0.4673], ["Ga", 0.1667, 0.6667, 0.4261], ["Ga", 0.3333, 1.0, 0.4261], ["Ga", 0.1667, 0.1667, 0.4261], ["Ga", 0.3333, 0.5, 0.4261], ["Ga", 0.5, 0.8333, 0.4261], ["Ga", 0.5, 0.3333, 0.4261], ["Ga", 0.6667, 0.6667, 0.4261], ["Ga", 0.8333, 1.0, 0.4261], ["Ga", 0.6667, 0.1667, 0.4261], ["Ga", 0.8333, 0.5, 0.4261], ["Ga", 0.0, 0.8333, 0.4261], ["Ga", 1.0, 0.3333, 0.4261], ["N", 0.0, 0.5, 0.4127], ["N", 0.1667, 0.8333, 0.4127], ["N", 0.0, 0.0, 0.4127], ["N", 0.1667, 0.3333, 0.4127], ["N", 0.3333, 0.6667, 0.4127], ["N", 0.3333, 0.1667, 0.4127], ["N", 0.5, 0.5, 0.4127], ["N", 0.6667, 0.8333, 0.4127], ["N", 0.5, 0.0, 0.4127], ["N", 0.6667, 0.3333, 0.4127], ["N", 0.8333, 0.6667, 0.4127], ["N", 0.8333, 0.1667, 0.4127], ["Ga", 0.0, 0.5, 0.3715], ["Ga", 0.1667, 0.8333, 0.3715], ["Ga", 0.0, 0.0, 0.3715], ["Ga", 0.1667, 0.3333, 0.3715], ["Ga", 0.3333, 0.6667, 0.3715], ["Ga", 0.3333, 0.1667, 0.3715], ["Ga", 0.5, 0.5, 0.3715], ["Ga", 0.6667, 0.8333, 0.3715], ["Ga", 0.5, 0.0, 0.3715], ["Ga", 0.6667, 0.3333, 0.3715], ["Ga", 0.8333, 0.6667, 0.3715], ["Ga", 0.8333, 0.1667, 0.3715], ["N", 0.1667, 0.6667, 0.3581], ["N", 0.3333, 1.0, 0.3581], ["N", 0.1667, 0.1667, 0.3581], ["N", 0.3333, 0.5, 0.3581], ["N", 0.5, 0.8333, 0.3581], ["N", 0.5, 0.3333, 0.3581], ["N", 0.6667, 0.6667, 0.3581], ["N", 0.8333, 1.0, 0.3581], ["N", 0.6667, 0.1667, 0.3581], ["N", 0.8333, 0.5, 0.3581], ["N", 0.0, 0.8333, 0.3581], ["N", 1.0, 0.3333, 0.3581], ["H", 0.3333, 1.0, 0.3366], ["H", 0.1667, 0.1667, 0.3366], ["H", 0.3333, 0.5, 0.3366], ["H", 0.5, 0.8333, 0.3366], ["H", 0.6667, 0.6667, 0.3366], ["H", 0.6667, 0.1667, 0.3366], ["H", 0.8333, 0.5, 0.3366], ["H", 0.0, 0.8333, 0.3366], ["H", 1.0, 0.3333, 0.3366], ["Ga", 0.0019, 0.5005, 0.0], ["Ga", 0.1667, 0.8322, 0.0013], ["Ga", 0.0033, 0.0014, 0.0005], ["Ga", 0.1654, 0.3301, 0.0018], ["Ga", 0.3326, 0.6675, 0.9987], ["Ga", 0.3322, 0.1662, 0.0024], ["Ga", 0.4992, 0.501, 0.0005], ["Ga", 0.6644, 0.8299, 0.001], ["Ga", 0.5003, 0.9956, 0.002], ["Ga", 0.6651, 0.3344, 0.9972], ["Ga", 0.8356, 0.668, 0.0005], ["Ga", 0.8342, 0.1682, 0.9967], ["N", 0.1682, 0.6669, 0.0139], ["N", 0.3344, 0.9999, 0.0141], ["N", 0.1668, 0.1645, 0.0154], ["N", 0.3324, 0.502, 0.0133], ["N", 0.4982, 0.8297, 0.0146], ["N", 0.5013, 0.3343, 0.0134], ["N", 0.6673, 0.6646, 0.0136], ["N", 0.833, 0.0009, 0.0118], ["N", 0.6676, 0.1683, 0.0117], ["N", 0.8324, 0.4979, 0.0123], ["N", 0.0016, 0.8338, 0.0146], ["N", 0.9979, 0.3314, 0.0129], ["Ga", 0.1673, 0.6667, 0.0546], ["Ga", 0.3332, 0.9997, 0.055], ["Ga", 0.1665, 0.166, 0.0555], ["Ga", 0.3333, 0.501, 0.0544], ["Ga", 0.4991, 0.8321, 0.055], ["Ga", 0.5011, 0.3339, 0.0544], ["Ga", 0.6669, 0.6663, 0.0546], ["Ga", 0.8335, 0.0009, 0.0537], ["Ga", 0.6677, 0.1679, 0.0536], ["Ga", 0.833, 0.4994, 0.0538], ["Ga", 0.0003, 0.8336, 0.0549], ["Ga", 0.9991, 0.3327, 0.0541], ["N", 0.0, 0.5, 0.0681], ["N", 0.1667, 0.8333, 0.0681], ["N", 0.0, 0.0, 0.0681], ["N", 0.1667, 0.3333, 0.0681], ["N", 0.3333, 0.6667, 0.0681], ["N", 0.3333, 0.1667, 0.0681], ["N", 0.5, 0.5, 0.0681], ["N", 0.6667, 0.8333, 0.0681], ["N", 0.5, 0.0, 0.0681], ["N", 0.6667, 0.3333, 0.0681], ["N", 0.8333, 0.6667, 0.0681], ["N", 0.8333, 0.1667, 0.0681], ["Ga", 0.0, 0.5, 0.1092], ["Ga", 0.1667, 0.8333, 0.1092], ["Ga", 0.0, 0.0, 0.1092], ["Ga", 0.1667, 0.3333, 0.1092], ["Ga", 0.3333, 0.6667, 0.1092], ["Ga", 0.3333, 0.1667, 0.1092], ["Ga", 0.5, 0.5, 0.1092], ["Ga", 0.6667, 0.8333, 0.1092], ["Ga", 0.5, 0.0, 0.1092], ["Ga", 0.6667, 0.3333, 0.1092], ["Ga", 0.8333, 0.6667, 0.1092], ["Ga", 0.8333, 0.1667, 0.1092], ["N", 0.1667, 0.6667, 0.1227], ["N", 0.3333, 1.0, 0.1227], ["N", 0.1667, 0.1667, 0.1227], ["N", 0.3333, 0.5, 0.1227], ["N", 0.5, 0.8333, 0.1227], ["N", 0.5, 0.3333, 0.1227], ["N", 0.6667, 0.6667, 0.1227], ["N", 0.8333, 1.0, 0.1227], ["N", 0.6667, 0.1667, 0.1227], ["N", 0.8333, 0.5, 0.1227], ["N", 0.0, 0.8333, 0.1227], ["N", 1.0, 0.3333, 0.1227], ["Ga", 0.1667, 0.6667, 0.1638], ["Ga", 0.3333, 1.0, 0.1638], ["Ga", 0.1667, 0.1667, 0.1638], ["Ga", 0.3333, 0.5, 0.1638], ["Ga", 0.5, 0.8333, 0.1638], ["Ga", 0.5, 0.3333, 0.1638], ["Ga", 0.6667, 0.6667, 0.1638], ["Ga", 0.8333, 1.0, 0.1638], ["Ga", 0.6667, 0.1667, 0.1638], ["Ga", 0.8333, 0.5, 0.1638], ["Ga", 0.0, 0.8333, 0.1638], ["Ga", 1.0, 0.3333, 0.1638], ["N", 0.0, 0.5, 0.1773], ["N", 0.1667, 0.8333, 0.1773], ["N", 0.0, 0.0, 0.1773], ["N", 0.1667, 0.3333, 0.1773], ["N", 0.3333, 0.6667, 0.1773], ["N", 0.3333, 0.1667, 0.1773], ["N", 0.5, 0.5, 0.1773], ["N", 0.6667, 0.8333, 0.1773], ["N", 0.5, 0.0, 0.1773], ["N", 0.6667, 0.3333, 0.1773], ["N", 0.8333, 0.6667, 0.1773], ["N", 0.8333, 0.1667, 0.1773], ["Ga", 0.0, 0.5, 0.2184], ["Ga", 0.1667, 0.8333, 0.2184], ["Ga", 0.0, 0.0, 0.2184], ["Ga", 0.1667, 0.3333, 0.2184], ["Ga", 0.3333, 0.6667, 0.2184], ["Ga", 0.3333, 0.1667, 0.2184], ["Ga", 0.5, 0.5, 0.2184], ["Ga", 0.6667, 0.8333, 0.2184], ["Ga", 0.5, 0.0, 0.2184], ["Ga", 0.6667, 0.3333, 0.2184], ["Ga", 0.8333, 0.6667, 0.2184], ["Ga", 0.8333, 0.1667, 0.2184], ["N", 0.1667, 0.6667, 0.2319], ["N", 0.3333, 1.0, 0.2319], ["N", 0.1667, 0.1667, 0.2319], ["N", 0.3333, 0.5, 0.2319], ["N", 0.5, 0.8333, 0.2319], ["N", 0.5, 0.3333, 0.2319], ["N", 0.6667, 0.6667, 0.2319], ["N", 0.8333, 1.0, 0.2319], ["N", 0.6667, 0.1667, 0.2319], ["N", 0.8333, 0.5, 0.2319], ["N", 0.0, 0.8333, 0.2319], ["N", 1.0, 0.3333, 0.2319], ["H", 0.3333, 1.0, 0.2533], ["H", 0.1667, 0.1667, 0.2533], ["H", 0.3333, 0.5, 0.2533], ["H", 0.5, 0.8333, 0.2533], ["H", 0.6667, 0.6667, 0.2533], ["H", 0.6667, 0.1667, 0.2533], ["H", 0.8333, 0.5, 0.2533], ["H", 0.0, 0.8333, 0.2533], ["H", 1.0, 0.3333, 0.2533], ["O", 0.8515, 0.0565, 0.6813], ["O", 0.5168, 0.1229, 0.92], ["Ta", 0.3692, 0.7485, 0.786], ["O", 0.4733, 0.4806, 0.9619], ["O", 0.929, 0.668, 0.752], ["Ta", 0.7955, 0.3184, 0.8619], ["O", 0.1758, 0.2945, 0.965], ["Ta", 0.6069, 0.002, 0.844], ["O", 0.1362, 0.1396, 0.6737], ["O", 0.7406, 0.9935, 0.8154], ["O", 0.182, 0.7224, 0.784], ["O", 0.5413, 0.7497, 0.679], ["O", 0.7013, 0.7449, 0.7246], ["O", 0.6093, 0.9162, 0.7188], ["Nb", 0.2961, 0.3294, 0.7419], ["O", 0.9984, 0.2248, 0.9056], ["O", 0.0783, 0.8505, 0.6749], ["O", 0.6556, 0.8151, 0.6252], ["O", 0.9976, 0.3447, 0.6748], ["O", 0.1894, 0.1419, 0.7315], ["Ta", 0.4609, 0.7216, 0.7173], ["O", 0.6531, 0.3431, 0.9581], ["Ta", 0.5123, 0.8166, 0.9362], ["O", 0.8621, 0.696, 0.628], ["O", 0.0337, 0.5236, 0.9622], ["O", 0.5127, 0.4841, 0.8767], ["Nb", 0.1192, 0.7139, 0.7459], ["O", 0.1575, 0.3102, 0.6297], ["Ta", 0.4181, 0.2942, 0.8661], ["Ta", 0.159, 0.01, 0.7009], ["O", 0.0224, 0.9931, 0.9624], ["Ta", 0.878, 0.676, 0.8829], ["O", 0.8363, 0.1818, 0.9579], ["O", 0.0753, 0.5593, 0.7241], ["O", 0.4568, 0.4847, 0.6264], ["Ta", 0.8338, 0.3624, 0.6553], ["O", 0.5586, 0.797, 0.7698], ["O", 0.1602, 0.7973, 0.6261], ["O", 0.2397, 0.2925, 0.8672], ["O", 0.6925, 0.2734, 0.6848], ["O", 0.2751, 0.4141, 0.915], ["Ta", 0.5241, 0.6555, 0.8687], ["Ta", 0.2625, 0.9186, 0.8809], ["O", 0.299, 0.3339, 0.7802], ["O", 0.7979, 0.3217, 0.9088], ["O", 0.9903, 0.3601, 0.8606], ["Ta", 0.0031, 0.6993, 0.6488], ["O", 0.3418, 0.758, 0.7446], ["Ta", 0.3295, 0.3386, 0.9426], ["Nb", 0.5072, 0.8042, 0.6438], ["O", 0.4726, 0.9589, 0.9635], ["O", 0.3694, 0.1197, 0.6952], ["Ta", 0.5416, 0.2938, 0.7009], ["O", 0.5128, 0.9684, 0.6306], ["Ta", 0.7996, 0.9498, 0.7151], ["O", 0.7029, 0.3448, 0.6287], ["O", 0.174, 0.837, 0.9618], ["O", 0.0869, 0.7979, 0.867], ["O", 0.9039, 0.5385, 0.6741], ["Ta", 0.4598, 0.4852, 0.802], ["Ta", 0.742, 0.6253, 0.7471], ["Ta", 0.1533, 0.6473, 0.9356], ["O", 0.6689, 0.9743, 0.9214], ["Ta", 0.158, 0.3974, 0.8817], ["O", 0.1362, 0.3521, 0.7294], ["O", 0.3483, 0.6666, 0.6269], ["O", 0.8617, 0.2105, 0.6315], ["O", 0.3406, 0.5746, 0.796], ["O", 0.4527, 0.3093, 0.7344], ["O", 0.323, 0.5639, 0.8648], ["O", 0.5468, 0.628, 0.8279], ["O", 0.0273, 0.6948, 0.9182], ["O", 0.6919, 0.4816, 0.7222], ["Nb", 0.342, 0.3434, 0.6495], ["O", 0.4643, 0.8909, 0.8117], ["O", 0.2125, 0.9825, 0.9159], ["O", 0.8378, 0.0351, 0.7513], ["O", 0.4367, 0.2977, 0.9131], ["O", 0.1401, 0.5344, 0.9063], ["O", 0.503, 0.3864, 0.6744], ["O", 0.6021, 0.2975, 0.8755], ["O", 0.9883, 0.5162, 0.6289], ["O", 0.2737, 0.4176, 0.6794], ["O", 0.3304, 0.8366, 0.9166], ["O", 0.414, 0.5427, 0.7316], ["O", 0.6102, 0.8534, 0.8611], ["O", 0.3309, 0.194, 0.629], ["Ta", 0.9937, 0.1579, 0.6528], ["Ta", 0.1506, 0.4625, 0.6992], ["O", 0.7352, 0.1225, 0.876], ["O", 0.8585, 0.516, 0.8618], ["O", 0.9145, 0.8409, 0.9082], ["O", 0.7449, 0.5381, 0.9103], ["O", 0.4487, 0.3458, 0.8272], ["Ta", 0.6366, 0.3501, 0.9189], ["Nb", 0.3658, 0.0227, 0.9415], ["Nb", 0.9977, 0.8405, 0.9412], ["O", 0.9633, 0.9356, 0.7128], ["O", 0.2965, 0.6584, 0.6947], ["O", 0.4294, 0.9463, 0.8623], ["O", 0.3407, 0.1614, 0.9625], ["O", 0.3259, 0.6796, 0.9589], ["O", 0.8605, 0.6997, 0.9626], ["Ta", 0.8212, 0.1637, 0.9186], ["O", 0.7458, 0.7027, 0.867], ["O", 0.3051, 0.0909, 0.866], ["O", 0.181, 0.8813, 0.7276], ["Ta", 0.742, 0.9094, 0.7818], ["O", 0.5067, 0.6965, 0.9086], ["O", 0.6146, 0.7947, 0.964], ["O", 0.6966, 0.209, 0.8311], ["O", 0.9677, 0.0251, 0.627], ["O", 0.6007, 0.5237, 0.7757], ["O", 0.8042, 0.7861, 0.7802]]}, "definitions": "The barrier for holes is the channel's valence edge less the insulator's, and that for electrons is the insulator's conduction edge less the channel's. By our own rule, the glass's valence edge passes over one filled level for every 20 anions, which in oxides usually puts it 0.2 to 0.7 eV under the highest, and with nitrogen can put it further. Its conduction edge passes over up to as many empty levels that are spread over fewer than ten atoms.", "run_times": ["r²SCAN and HSE06 on the channel's crystal (4 atoms): 11 s on 16 vCPUs (Intel Xeon).", "melt, quench and vibrations of the glass with PET-MAD, 6 runs (105 atoms): 1,730 to 3,274 s each on 4 vCPUs (AMD EPYC).", "r²SCAN relaxation of the glass in the DFT code, 6 runs (105 atoms): 394 to 1,027 s each on 16 vCPUs (Intel Xeon).", "levels of the glass in the DFT code, once with HSE06 and twice with dielectric-dependent PBE0, 6 runs (105 atoms): 296 to 383 s each on 16 vCPUs (AMD EPYC).", "melt and quench of the insulator on the channel with PET-MAD, 10 runs (282 atoms): 1,090 to 1,834 s each on 16 vCPUs (AMD EPYC, Intel Xeon).", "r²SCAN relaxation of the stack in the DFT code, 10 runs (372 atoms): 410 to 1,244 s each on 16 vCPUs (AMD EPYC, Intel Xeon)."]}